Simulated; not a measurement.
{"formula": "BP3N6", "space_group": "P2_1/c", "property": "lattice thermal conductivity", "of": {"temperature_K": 600}, "method": {"name": "the phonons' Boltzmann equation with three-phonon, four-phonon and isotope scattering, and wave-like tunnelling between branches, on forces from r²SCAN", "program": "The DFT code, phono3py 4.13 and FourPhonon 1.3, with our own scripts for the force constants", "known_error": "In our test of r²SCAN near 300 K on 44 crystals that are bonded in three dimensions, it lay typically 13% above single crystals' measured values and 50% above polycrystals', and one in ten was off by a factor of 2."}, "notes": ["The conductivity is a mean over directions, for the perfect lattice as it is at 0 K, whether or not that survives to this temperature.", "The force constants were fitted to the forces in 70 randomly displaced supercells, with Born charges found by perturbation theory with r²SCAN.", "The strongest bonds set the cubic forces' share, which says little of a loosely held atom.", "The carriers' medians are weighted by the heat that each mode carries, and that of the free path needn't be the product of the other two. These medians follow whichever modes still carry the heat, so more scattering can raise them.", "Branches are counted from the lowest at each wavevector.", "The phonons' mesh has 105 wavevectors, and a listed mode's share of the heat is that of all its equivalent wavevectors together. The modes nearest Γ also stand for the longer waves that the mesh misses, so their shares, and those of the lowest frequencies, depend on the mesh.", "Tunnelling between branches is in the conductivity, and is left out of the shares of the heat and of the medians.", "The crystal is taken as perfectly ordered, and any mixing of its elements on one kind of site, as in a solid solution, would usually lower the conductivity, and greatly if their masses differ widely.", "An element's sites are numbered in the order in which the structure lists them.", "Wavevectors q are in the reciprocal axes of the conventional cell.", "The remaining notes are on the crystal's structure and ground state.", "The gap in r²SCAN is typically 20 to 30% too narrow, by our tests."], "structure": {"cell": {"a": 5.045, "b": 4.551, "c": 17.39, "beta": 106.4}, "sites": [["B", "4e", 0.2147, 0.0911, 0.3766], ["P", "4e", 0.0441, 0.0947, 0.2058], ["P", "4e", 0.2157, 0.6133, 0.036], ["P", "4e", 0.4602, 0.0888, 0.1181], ["N", "4e", 0.0548, 0.5543, 0.7946], ["N", "4e", 0.0757, 0.0154, 0.443], ["N", "4e", 0.2255, 0.068, 0.8578], ["N", "4e", 0.2878, 0.5559, 0.5372], ["N", "4e", 0.3298, 0.0498, 0.1902], ["N", "4e", 0.4909, 0.0566, 0.5947]], "relaxed_in": "r²SCAN", "starting_structure": "a calculated one from the Open Quantum Materials Database"}, "values": {"conductivity_W_per_m_K": 30, "conductivity_by_axis_W_per_m_K": {"a": 30, "b": 31, "c": 27}, "isotopically_pure_conductivity_W_per_m_K": 30, "conductivity_in_100_nm_grains_W_per_m_K": 15, "conductivity_by_axis_within_one_100_nm_grain_W_per_m_K": {"a": 16, "b": 16, "c": 12}, "frequency_below_which_heat_is_carried_in_100_nm_grains_cm-1": {"50%": 170, "90%": 398}, "percent_of_heat_by_the_lowest_three_branches_in_100_nm_grains": 36, "lattice_thermal_diffusivity_mm2_per_s": 8.7, "isochoric_heat_capacity_MJ_per_m3_K": 3.41, "heat_carriers": {"median_free_path_nm": 110, "median_speed_km_per_s": 5.9, "median_lifetime_ps": 17, "percent_of_heat_capacity_that_carries_half_the_heat": 0.54}, "frequency_below_which_heat_is_carried_cm-1": {"50%": 120, "90%": 307}, "percent_of_heat_by_frequency_cm-1": {"0 to 50": 9, "50 to 100": 30, "100 to 150": 28, "150 to 200": 13, "200 to 250": 7, "250 to 300": 4, "300 to 350": 4, "350 to 400": 2, "over 400": 5}, "percent_of_heat_by_branch": {"1": 24, "2": 22, "3": 12, "4": 6, "5": 9, "6": 4, "7 to 120": 23}, "modes_that_carry_the_most_heat": [{"branch": 2, "at": "q = (0, 0, 1/3)", "equivalent_wavevectors": 2, "frequency_cm-1": 47, "speed_km_per_s": 6.9, "lifetime_ps": 130, "percent_of_heat": 4.7}, {"branch": 1, "at": "q = (0, 1/7, 1/3)", "equivalent_wavevectors": 4, "frequency_cm-1": 76, "speed_km_per_s": 6.6, "lifetime_ps": 40, "percent_of_heat": 4.0}, {"branch": 1, "at": "q = (0, 0, 1/3)", "equivalent_wavevectors": 2, "frequency_cm-1": 44, "speed_km_per_s": 6.8, "lifetime_ps": 110, "percent_of_heat": 4.0}, {"branch": 2, "at": "q = (0, 1/7, 1/3)", "equivalent_wavevectors": 4, "frequency_cm-1": 87, "speed_km_per_s": 6.6, "lifetime_ps": 34, "percent_of_heat": 3.3}, {"branch": 3, "at": "q = (0, 0, 1/3)", "equivalent_wavevectors": 2, "frequency_cm-1": 67, "speed_km_per_s": 8.4, "lifetime_ps": 59, "percent_of_heat": 3.2}, {"branch": 5, "at": "q = (0, 1/7, 1/3)", "equivalent_wavevectors": 4, "frequency_cm-1": 133, "speed_km_per_s": 9.5, "lifetime_ps": 15, "percent_of_heat": 3.1}, {"branch": 1, "at": "q = (0, 1/7, 0)", "equivalent_wavevectors": 2, "frequency_cm-1": 56, "speed_km_per_s": 5.3, "lifetime_ps": 77, "percent_of_heat": 3.0}, {"branch": 2, "at": "q = (0, 1/7, 0)", "equivalent_wavevectors": 2, "frequency_cm-1": 76, "speed_km_per_s": 7.0, "lifetime_ps": 43, "percent_of_heat": 2.9}], "heat_capacity_weighted_anharmonic_linewidth_percent_of_frequency": 0.75, "cubic_forces_at_classical_thermal_displacements_percent_of_harmonic": 14, "four_phonon_percent_of_heat_carrying_phonons_scattering": 6, "tunnelling_percent_of_conductivity": 3}, "ground_state": {"method": "r²SCAN", "program": "dft", "energy_above_hull_meV_per_atom": 11, "magnetic_order": "none"}, "notes_on_the_results": {"notes": ["The conductivity would be 6% higher without four-phonon scattering, and 1% lower in the relaxation-time approximation.", "Our own correction for the longest sound waves, which phono3py's mesh samples poorly, gives 17% of the conductivity.", "The grains' walls are taken to scatter every phonon. The conductivity in grains includes 0.95 W/(m K) of tunnelling, which was calculated again with the walls' scattering added to the modes' widths. The values by axis within one grain include tunnelling.", "Tunnelling isn't calculated again for the mean values without four-phonon scattering and with one isotope of each element, but is held at 0.93 W/(m K).", "By the fitted force constants, the lowest optical mode at Γ is 126 cm⁻¹, moving the atoms mostly along a, with 50% of its kinetic energy on P (24% on P2 and 17% on P3) and 44% on N (11% on N2 and 10% on N6); and the lowest mode of the waves that double the cell, at q = (0, 0, 1/2), is 64 cm⁻¹, moving the atoms mostly along b, with 50% of its kinetic energy on P (17% on P3 and 17% on P1) and 45% on N. A mode can be low because its atoms are heavy, so these shares needn't show which atom is held most loosely.", "A separate calculation of its harmonic spectrum, by frozen waves, found no imaginary mode at its own wavevectors."]}, "run_times": {"this_property": ["Drawing of randomly displaced supercells: 5 s on 4 vCPUs (Intel Xeon).", "r²SCAN single point, 74 runs: from 8 s (120 atoms, 3 k-points) to 52 s (200 atoms, 4 k-points) on 16 vCPUs, summing to 27 min.", "r²SCAN DFPT permittivity and Born charges with their ground state (40 atoms, 24 k-points, further k-points of its own for the field's response): 50 s on 16 vCPUs (Intel Xeon).", "phono3py and FourPhonon, phonon Boltzmann transport with three-phonon scattering and randomly sampled four-phonon processes, after a fit of force constants to given forces (40 atoms, 105 three-phonon q-points): 15 min on 16 vCPUs (AMD EPYC).", "Together these used 11 vCPU-hours."]}}